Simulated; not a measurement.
{"formula": "RbNb4Br11", "space_group": "Pmma", "property": "electric field gradients and quadrupole couplings", "method": {"name": "r²SCAN+rVV10", "program": "dft", "known_error": "In our tests on 74 crystals, 83 quadrupole couplings of various elements lay typically 10% from the measured ones, and within 25% four times in five, though small ones can be far off."}, "notes": ["The gradients are for atoms at rest. Vzz is the tensor's principal value of largest size. A coupling is the size of eQVzz/h, for the isotope's tabulated quadrupole moment Q (Stone, IAEA, INDC(NDS)-0833, 2021). A site's number counts its element's sites in the structure's order."], "caution": "Some of these results are doubtful; see the notes after them.", "values": {"sites": {"Rb": {"Vzz_1e21_V_per_m2": 0.6, "asymmetry": 0.81, "isotope": "87Rb", "quadrupole_coupling_size_MHz": 1.94, "highest_NQR_line_MHz": 1.07}, "Nb1": {"Vzz_1e21_V_per_m2": -6.85, "asymmetry": 0.87, "isotope": "93Nb", "quadrupole_coupling_size_MHz": 53.0, "highest_NQR_line_MHz": 8.27}, "Nb2": {"Vzz_1e21_V_per_m2": -7.62, "asymmetry": 0.86, "isotope": "93Nb", "quadrupole_coupling_size_MHz": 59.0, "highest_NQR_line_MHz": 9.21}, "Br1": {"Vzz_1e21_V_per_m2": -18.2, "asymmetry": 0.06, "Vzz_axis": "along b", "isotope": "79Br", "quadrupole_coupling_size_MHz": 136, "highest_NQR_line_MHz": 68.0}, "Br2": {"Vzz_1e21_V_per_m2": -24.2, "asymmetry": 0.49, "Vzz_axis": "at 89° to its shortest bond (to Nb)", "isotope": "79Br", "quadrupole_coupling_size_MHz": 180, "highest_NQR_line_MHz": 93.7}, "Br3": {"Vzz_1e21_V_per_m2": 8.35, "asymmetry": 0.08, "Vzz_axis": "at 39° to its shortest bond (to Nb)", "isotope": "79Br", "quadrupole_coupling_size_MHz": 62.3, "highest_NQR_line_MHz": 31.2}, "Br4": {"Vzz_1e21_V_per_m2": -19.6, "asymmetry": 0.07, "Vzz_axis": "at 88° to its shortest bond (to Nb)", "isotope": "79Br", "quadrupole_coupling_size_MHz": 146, "highest_NQR_line_MHz": 73.3}, "Br5": {"Vzz_1e21_V_per_m2": -18.8, "asymmetry": 0.56, "Vzz_axis": "at 88° to its shortest bond (to Nb)", "isotope": "79Br", "quadrupole_coupling_size_MHz": 141, "highest_NQR_line_MHz": 73.8}}}, "structure": {"cell": {"a": 16.929, "b": 7.262, "c": 6.933}, "sites": [["Rb", "2e", 0.25, 0, 0.499], ["Nb", "4g", 0, 0.2925, 0], ["Nb", "4j", 0.1392, 0.5, 0.1193], ["Br", "2f", 0.25, 0.5, 0.4174], ["Br", "4i", 0.0848, 0, 0.8563], ["Br", "4j", 0.0862, 0.5, 0.7732], ["Br", "4k", 0.25, 0.2616, 0.9802], ["Br", "8l", 0.0796, 0.2431, 0.3237]], "relaxed_in": "r²SCAN+rVV10", "starting_structure": "a calculated one from the Materials Project"}, "ground_state": {"method": "r²SCAN+rVV10", "program": "dft", "energy_above_hull_meV_per_atom": 3, "magnetic_order": "none"}, "notes_on_the_results": {"notes": ["By Löwdin's projections, Br2's p orbital along the axis of Vzz holds 1.94 electrons, and the two across it 1.74 each on average; Br4's p orbital along the axis of Vzz holds 1.92 electrons, and the two across it 1.73 each on average; Br5's p orbital along the axis of Vzz holds 1.87 electrons, and the two across it 1.70 each on average. These counts move charge from anions to cations, so they compare only between sites with like neighbours, and to about 0.03 electron. In our tests an imbalance of under 0.2 electron followed the gradient poorly.", "Where the asymmetry is near 1, Vzz's sign and axis say little.", "The remaining notes are on the crystal's structure and ground state.", "In r²SCAN+rVV10, a gap as narrow as this crystal's is often half the real one, or less."]}, "run_times": {"this_property": ["r²SCAN+rVV10 single point with electric field gradients (32 atoms, 60 k-points): 18 s on 16 vCPUs (AMD EPYC).", "r²SCAN+rVV10 single point (32 atoms, 60 k-points): 29 s on 16 vCPUs (AMD EPYC).", "Together these used 13 vCPU-minutes."]}}